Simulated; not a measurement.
{"formula": "LaSc2Rh", "space_group": "P4/mmm", "property": "orbital make-up of the electronic states", "method": {"name": "r²SCAN, with Löwdin's projections of the states", "program": "our DFT code", "known_error": "In our tests on 61 crystals, our DFT code and VASP agreed within 0.05 eV on a centre and 1 point on a share nine times in ten, but another choice of orbitals often changes a share by 10 to 60% of itself, and typically moves a centre by 0.1 eV, or by 0.3 for an early metal's d and 0.7 for a metal's p."}, "notes": ["Our DFT code projects the states on free atoms' orbitals, made orthogonal by Löwdin's method, and our own script averages over energy, so counts and shares are approximate.", "A shell's centre is the mean energy of the middle 80% of its filled states, over all its element's atoms, and its marks are the means around their 10% and 90% points. Its count includes its share of the bonds, so a formally empty shell has one too.", "Energies are from the Fermi level, and states are counted down to −12 eV, or −17 for La 5d and Sc 3d. A shell may have gaps between its marks, so its centre is a mean and needn't be a level. Weight in a distant band can pull a mark far out, and the centre too.", "Densities of states are of both spins, and are converged to about 5%, except beside narrow peaks and in dips. Those at the Fermi level are averaged over about 0.1 eV, so beside a steep edge they take in its tail.", "The rest of the states lies in shells that aren't named, such as most elements' outer s, or in no orbital, as between the atoms. Most metals' empty p shells aren't projected on, so their neighbours' counts and shares take in part of that weight.", "The d shells of La and Sc are wide enough to take in part of the neighbours' states, so their weight in the filled states and at the Fermi level can be too high.", "The f shell of La is empty in the free atom, so its count is mixed in from other states, and its weight in the filled states and at the Fermi level depends much on the projection."], "values": {"filled_shells": {"La 5d": {"electrons_per_atom": 2.7, "centre_eV": -1.01, "lower_mark_eV": -2.6, "upper_mark_eV": -0.2}, "La 4f": {"electrons_per_atom": 0.1, "centre_eV": -0.55, "lower_mark_eV": -1.7, "upper_mark_eV": 0.0}, "Sc 3d": {"electrons_per_atom": 1.7, "centre_eV": -1.86, "lower_mark_eV": -3.7, "upper_mark_eV": -0.2}, "Rh 4d": {"electrons_per_atom": 8.4, "centre_eV": -3.0, "lower_mark_eV": -3.8, "upper_mark_eV": -1.9}}, "states_at_the_fermi_level_per_eV_per_atom": 1.1, "mean_states_per_eV_per_atom_in_ranges_from_the_fermi_level": {"−1.5 to 0 eV": 0.88, "−0.3 to 0 eV": 0.92, "0 to 0.3 eV": 0.91, "0 to 1.5 eV": 1.34}, "shares_at_the_fermi_level_percent": {"Sc 3d": 36, "La 5d": 34, "Rh 4d": 11, "La 4f": 5, "the rest": 15}, "states_at_the_fermi_level_per_eV_per_atom_of_its_element": {"La 5d": 1.49, "La 4f": 0.2, "Sc 3d": 0.79, "Rh 4d": 0.49}}, "structure": {"cell": {"a": 3.295, "c": 8.631}, "sites": [["La", "1a", 0, 0, 0], ["Sc", "2h", 0.5, 0.5, 0.3227], ["Rh", "1b", 0, 0, 0.5]], "relaxed_in": "r²SCAN", "starting_structure": "a calculated one from the Alexandria database"}, "ground_state": {"method": "r²SCAN", "program": "our DFT code", "energy_above_hull_meV_per_atom": 74, "magnetic_order": "none"}, "notes_on_the_results": {"notes": ["Within 1.5 eV of the Fermi level the density of states, per eV and atom and averaged over about 0.1 eV, is highest (1.83) at +1.00 eV. Within 1.5 eV of the Fermi level it is lowest (0.57) at the lower end of that range."]}, "run_times": {"this_property": ["Our DFT code, r²SCAN single point with density of states (4 atoms, 484 k-points, 3,200-point k-mesh for the density of states): 42 s on 4 vCPUs (Intel Xeon)."]}}